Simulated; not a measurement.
{"property": "XPS core-level shifts at a defect", "host": "diamond", "formula": "C", "space_group": "Fd-3m", "defect": "Cd on a site of C", "symbol": "Cd_C(-2)", "charge": -2, "series": ["Core-level shifts of the host's atoms around a guest on a site of C in diamond"], "method": "Every value is calculated by DFT, and not measured, in the plane-wave PAW program VASP 6.6.1. The cell has 216 sites, on a lattice from r²SCAN in our DFT code, with one mean-value k-point, a cutoff of 410 eV and the PAW files C and Cd. The start is the lowest state of this charge in an earlier search of many sites, shapes and spins, in r²SCAN and HSE06. Its relaxation is in the meta-GGA r²SCAN, as a closed shell. That state's bonds, charges and core levels are used to choose at most three atoms, within 5.5 Å of the defect. On that structure, r²SCAN, the screened hybrid HSE06 and the GGA PBEsol give each one's binding energy as the difference of two total energies (ΔSCF), without and with a whole core hole. Its electron leaves the cell, the valence electrons relax, and the atoms and the other core electrons are held. The hole has no spin, and there is no spin–orbit coupling. Such an energy holds a constant of the PAW file, so only its shift is given, from a reference in the same supercell. Our own code aligns each cell with the perfect one by its far atoms' core levels, and takes out the potential of a charged defect's images, as Kumagai and Oba's point charges (Phys. Rev. B 89, 195205) in the crystal's calculated static permittivity. The warm-ups start from neutral atoms' density, which in a charged cell draws a harmless warning from VASP's mixer (BRMIX).", "definitions": "A positive shift is to a higher binding energy. It's that between two peaks of one sample, with one Fermi level, in the limit of few defects. A defect that moves the Fermi level also moves all the peaks together, which isn't counted. A charged defect's own potential is counted, with no screening by free carriers or by a nearby defect of the other sign. The initial-state part is from the Kohn–Sham core level in the ground state, and the screening part is the rest, which is negative where the electrons screen the hole better than at the reference. The final state is the one that an SCF with a closed shell reached, and there are no satellites, widths or intensities. Few atoms lie beside a dilute defect, so a shift doesn't show that its peak could be seen. A small v is a vacancy.", "lab_check": "This method missed its lab check, whose mark was a mean miss of 25%. On 36 shifts of a host's atom with one or two known bonds changed, r²SCAN's mean miss was 0.63 eV, or 56% of the measured shifts' mean size (59% in HSE06 and 52% in PBEsol). Of the 34 that were measured at 0.3 eV or more, it gave 33 the right sign and 1 almost no shift, but it gave the smaller shift of Si–H in silicon the wrong sign. All are lines of O, C, Si, Ge or As, so no metal's line was checked, and none was measured at a lone defect in a bulk crystal. They are of the same bond at a surface, at an interface or in a film, where its strain, screening and charge differ. Our shift was too large in 13 of the 14 where our defect was charged (mostly O–H), and too small in 15 of the 22 where it was neutral. On 6 shifts between two forms of a guest, mostly in heavily doped or implanted samples, r²SCAN's mean miss was 2.55 eV (89%), with every sign right. Most of that miss is from two shifts in SiO₂ between forms of opposite charge, which it made about 2.5 times too large.", "known_error": "In our tests in r²SCAN, a cell about twice as large moved 35 shifts at 16 charged defects by a mean 0.02 eV (1.5% of their mean size) and at most 0.08, and 12 shifts at 6 neutral ones by a mean 0.04 eV (6%) and at most 0.15, at a deep defect in silicon. A cutoff of 600 eV with harder PAW files for the light elements moved 20 shifts by a mean 0.01 eV (0.7%). Like atoms' core levels in the perfect cells differ by up to 0.04 eV, and mostly by under 0.01, so a shift of under 0.1 eV means little. Searching 47 defects again, with three times the random moves, found a state that was over 0.1 eV lower at 5 of their 154 stable charges (3%), all in oxides.", "notes": ["A list of an atom's neighbours stops at twelve or fourteen, and may skip mere contacts, so more atoms can lie within its range of lengths.", "Cd's own line isn't given, as this defect is the reference for Cd's other forms in this crystal.", "With one k-point, atoms that should be alike beside a deep defect in silicon can differ in their places and shifts, and the most shifted of them is the one given. This host has shown the same error."], "lines": [{"line": "C 1s", "atom": "C5", "which": "the C whose bonds the defect changes most, or one of several such, which is on or near a site of its own, 1.9 Å from the nearest part of the defect", "neighbours_in_r²SCAN": "3 C at 1.48 Å and 1 Cd at 1.92 Å", "against": "the line of C in the perfect crystal", "shift_eV": {"r²SCAN": -4.34, "HSE06": -4.46, "PBEsol": -4.19}, "agreement_between_methods": "The three methods agree on the sign. They span 0.27 eV, or 6% of their mean size.", "parts_in_r²SCAN_eV": {"initial_state": -4.23, "screening": -0.11}, "alignment_and_images_included_in_r²SCAN_eV": -1.17, "reference_sites_in_r²SCAN": [{"neighbours": "4 C at 1.54 Å"}]}], "structure_in_r²SCAN": {"shape": "One Cd lies on a 4-fold site of C, with 12 C at 1.91 to 2.58 Å.", "largest_force_eV_per_Å": 0.02, "nearest_and_most_shifted_atoms": {"columns": "atom, x, y and z (Å from the defect's middle), and initial-state shift (eV; C 1s) from its own site in the perfect crystal, or for one of the defect's own atoms from its reference", "rows": ["Cd1 0.000 0.000 0.000 –", "C2 1.105 -1.105 -1.105 -4.16", "C3 -1.106 1.107 -1.104 -4.23", "C4 -1.106 -1.104 1.107 -4.23", "C5 1.104 1.107 1.107 -4.23", "C6 0.035 -1.825 -1.825 -1.63", "C7 1.826 -0.034 -1.825 -1.63", "C8 1.826 -1.825 -0.034 -1.63", "C9 -1.828 0.038 -1.826 -1.64", "C10 -1.828 -1.826 0.038 -1.64", "C11 -1.827 -0.035 1.828 -1.65", "C12 1.826 1.829 0.037 -1.64", "C13 0.035 1.828 1.828 -1.65", "C14 -1.827 1.828 -0.035 -1.65", "C15 1.826 0.037 1.829 -1.64", "C16 -0.037 1.829 -1.826 -1.64", "C17 -0.037 -1.826 1.829 -1.64"]}, "primitive_cell_Å": ["0.0000 1.7799 -1.7799", "-1.7799 -1.7799 0.0000", "0.0000 1.7799 1.7799"], "supercell_matrix": [[-3, 0, 3], [-3, 0, -3], [-3, -6, -3]], "nearest_image_Å": 10.7}, "run_times": ["r²SCAN relaxation in VASP, with core levels and a triplet's single point (216 atoms): 206 s on 16 vCPUs (AMD EPYC).", "r²SCAN relaxation of the perfect cell in VASP, with core levels and Bader charges (216 atoms): 156 s on 16 vCPUs (AMD EPYC).", "r²SCAN single point in VASP, and its Bader charges in critic2 (216 atoms): 141 s on 16 vCPUs (AMD EPYC).", "r²SCAN single points without a core hole and with each, in VASP, from a semilocal warm-up, 2 runs (216 atoms): 201 to 246 s each on 16 vCPUs (AMD EPYC).", "HSE06 single point without a core hole, in VASP, from a semilocal warm-up, 2 runs (216 atoms): 350 to 385 s each on 16 vCPUs (AMD EPYC, Intel Xeon).", "HSE06 single point with a core hole, in VASP, from a semilocal warm-up, 2 runs (216 atoms): 319 to 363 s each on 16 vCPUs (AMD EPYC).", "PBEsol single points without a core hole and with each, in VASP, from a semilocal warm-up, 2 runs (216 atoms): 120 to 156 s each on 16 vCPUs (AMD EPYC).", "PBEsol single point without a core hole, in VASP, from a semilocal warm-up (216 atoms): 80 s on 16 vCPUs (AMD EPYC)."]}